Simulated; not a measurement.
{"formula": "LiYPtSn", "space_group": "F-43m", "property": "refractive index and optical absorption", "method": {"name": "r²SCAN by independent particles, moved to HSE06's gap, without excitons, local fields, phonons or spin–orbit coupling", "program": "dft", "known_error": "In our tests on 54 crystals with direct gaps over 1.2 eV, it missed the refractive index measured below the gap by 3% on average, while Abbe numbers were about a quarter too high, and absorption near the edge was often only half the measured."}, "notes": ["The onsets share the error of HSE06's gap. In our tests on nine compounds of Pd, Pt or Ir without moments, none an oxide, fluoride or chloride, HSE06 missed the measured gap by 0.3 eV on average, either way.", "Coordinates of k are in the reciprocal axes of the conventional cell.", "The remaining notes are on the crystal's structure and ground state.", "In an intermetallic compound, boride, carbide or silicide of a transition metal, the gap in r²SCAN can be too wide as well as too narrow."], "caution": "Some of these results are doubtful; see the notes after them.", "structure": {"cell": {"a": 6.704}, "sites": [["Li", "4a", 0, 0, 0], ["Y", "4c", 0.25, 0.25, 0.25], ["Pt", "4b", 0.5, 0.5, 0.5], ["Sn", "4d", 0.75, 0.75, 0.75]], "relaxed_in": "r²SCAN", "starting_structure": "a calculated one from the Open Quantum Materials Database"}, "values": {"refractive_index_at_long_wavelengths": 4.16, "electronic_permittivity": 17.3, "refractive_index_at_589_nm": 5.11, "abbe_number": null, "onset_of_direct_absorption_at_1_per_μm_eV": 1.63, "onset_above_band_gap_eV": 0.66, "onset_of_direct_absorption_at_10_per_μm_eV": 1.64, "direct_absorption_at_589_nm_per_μm": 38, "efficiency_of_an_ideal_solar_cell_0.5_μm_thick_by_direct_absorption_percent": 14.9}, "ground_state": {"method": "r²SCAN", "program": "dft", "energy_above_hull_meV_per_atom": 0, "magnetic_order": "none"}, "notes_on_the_results": {"notes": ["Every transition is moved up by 0.18 eV, which makes the least direct gap 1.63 eV, as in HSE06. The band gap in HSE06 is 0.96 eV, and without phonons nothing is absorbed between the two.", "The transition across r²SCAN's least direct gap, at a point near k = (0.25, 0.19, 0), is allowed: its Kane energy 2|p|²/m is 3.05 eV, as a mean over polarisations.", "Up to 9 eV, the mean ε₂, smoothed by 0.1 eV, has peaks of 33 at 2.7 eV, 17 at 4.3 eV and 11 at 6.4 eV.", "Light of 589 nm lies above the direct gap, so the index there is the real part of a complex one, which we haven't tested and which can change fast with the wavelength. The index rises by 0.3190 from 656 to 486 nm, for an Abbe number of 12.9, which doesn't count, since the crystal absorbs at or near those wavelengths.", "Sunlight (AM1.5G) offers 50.2 mA/cm² above the band gap of 0.96 eV, of which a film 500 nm thick on a mirror, with no reflection at its front, absorbs 24.6 by direct transitions. With only the radiative loss of a perfect absorber with that gap, a film's efficiency would be 14.9%. With so indirect a gap a real film also absorbs with a phonon's help, as silicon does, and could be far more efficient.", "Spin–orbit coupling, which is left out, narrows the least direct gap by 0.10 eV, and may move the onsets by as much."]}, "run_times": {"this_property": ["HSE06 single point with band energies (4 atoms, 6×6×6 k-mesh, bands at 2 k-points): 14 s on 16 vCPUs (Intel Xeon).", "r²SCAN single point with independent-particle optics (4 atoms, 432 k-points, 49 bands, k·p interpolation between the k-points): 13 s on 4 vCPUs (AMD EPYC).", "r²SCAN single point with independent-particle optics (4 atoms, 432 k-points, 1 k-point for the optics, 17 empty bands): 5 s on 4 vCPUs (AMD EPYC).", "Together these used 4.9 vCPU-minutes."]}}